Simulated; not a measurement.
{"formula": "RuAl2", "space_group": "Fddd", "property": "band gap's change with temperature", "method": {"name": "the non-adiabatic theory of Allen, Heine and Cardona, with r²SCAN's electrons and harmonic phonons from displaced atoms in a supercell, and a learned potential's thermal expansion", "program": "VASP 6.6.1, with our DFT code for the Born charges, the electronic permittivity and the expansion's effect on the gap; UPET 0.3.1 for the learned potentials; phonopy 4.13.0 to test the phonons; and our own scripts for the force constants, the longest polar waves, Fröhlich's estimate and the expansion", "known_error": "In our tests on tetrahedral group IV, III–V and II–VI semiconductors, 12 slopes near 300 K were typically 12% off measurement, mostly too gentle, and 15 zero-point shifts 40% off (most against the values in Miglio et al., arXiv:2011.12765), mostly too large in size, but other crystals may err far more: in LiH the method missed nearly all of the gap's measured fall from 0 to 300 K."}, "notes": ["The thermal expansion is by the quasi-harmonic approximation to first order, in the learned potential PET-OMAD, on a structure that the potential relaxed and DFT didn't. Its strains are put on the cell that is given, and DFT gives their effect on the gap.", "Such potentials' expansions are typically 10 to 20% off measurement, and sometimes far more, and they often err on which axis expands more.", "The phonons were calculated in one supercell, of 162 atoms and with one wave vector for its electrons, and interpolated to a mesh of 18×18×18, with a correction for longer polar waves.", "Each shift, and each change of the cell, is from the static crystal, whose atoms are at rest. A band edge's shift is positive upward in energy. The edges' wave vectors are the ground state's, and a real or warm crystal may order its valleys otherwise. Excitons, spin–orbit coupling and the phonons' anharmonicity are left out.", "Fröhlich's binding, αħω, is what the field of the polar phonons alone would give a carrier at its band edge, and is only for comparison. Its mass is the square of the mean of √m over directions and over the edge's bands, a polar phonon's energy from the edge.", "A band edge's k is in the reciprocal vectors of the cell that is given.", "The remaining notes are on the crystal's structure and ground state.", "In an intermetallic compound, boride, carbide or silicide of a transition metal, the gap in r²SCAN can be too wide as well as too narrow."], "caution": "Some of these results are doubtful; see the notes after them.", "structure": {"origin_choice": 2, "cell": {"a": 4.706, "b": 7.979, "c": 8.783}, "sites": [["Ru", "8a", 0.125, 0.125, 0.125], ["Al", "16f", 0.125, 0.454, 0.125]], "relaxed_in": "r²SCAN", "starting_structure": "a calculated one from the Materials Project"}, "values": {"slope_at_300_K_meV_per_K": null, "zero_point_shift_meV": null, "shift_at_300_K_meV": null}, "ground_state": {"method": "r²SCAN", "program": "our DFT code", "energy_above_hull_meV_per_atom": 0, "band_gap_eV": 0.17, "magnetic_order": "none"}, "notes_on_the_results": {"notes": ["No value is given.", "In VASP's runs for the vibrations its gap is only 0.18 eV, which is under the 0.2 eV from which we trust the theory.", "The run's numbers follow all the same, and may be far off.", "At a fixed lattice, zero-point motion moves the valence edge (at Γ) by +20 meV and the conduction edge (at a point near k = (0.65, 0, 0)) by −44, and so the gap by −64.", "At 300 K these are +32, −74 and −107 meV.", "For comparison, the long-range field of polar phonons alone would bind a hole by 10 meV (α = 0.24, with ⟨√m⟩² = 0.24 electron masses), and an electron by 25 meV (α = 0.61, with ⟨√m⟩² = 1.4 electron masses).", "That is Fröhlich's αħω, with ε∞ = 19.5, ε₀ = 42.9 and a mean polar phonon of 41 meV.", "The phonons' mean energy is 34 meV.", "The atoms' root mean square displacements along one axis at 0 and 300 K are, in pm: Al 4.7 and 6.8; Ru 3.1 and 5.2.", "The expansion changes the volume by +0.56% at 0 K and +1.03% at 300 K, by which temperature it has changed a by +0.35%, b by +0.36% and c by +0.32%.", "That would move the gap by −4 meV at 0 K and −5 meV at 300 K, with a slope of −0.010 meV/K.", "A second learned potential, PET-MAD, gives its own expansion, likewise of a structure that it relaxed, which moves the gap by −5 meV at 0 K and −6 meV at 300 K, with a slope of −0.010 meV/K.", "In all, the gap lies −67 meV from the static crystal's at 0 K, and −112 meV at 300 K.", "Near 300 K it changes by −0.244 meV/K: −0.234 by vibrations and −0.010 by expansion.", "With the static gap of 0.17 eV in r²SCAN, that leaves 0.06 eV at 300 K.", "None of these shifts is settled.", "Halving that mesh moves the shifts at 0 and 300 K by 5 and 5 meV, and the slope by 0.00 meV/K.", "The gap is narrower than any on which the supercell's one wave vector has been tested, so that may screen the vibrations wrongly.", "In VASP's runs for the vibrations, the gap between the wave vectors of the ground state's edges is 0.18 eV before any shift."]}, "run_times": {"this_property": ["Our DFT code, r²SCAN single point, 8 runs (6 atoms): from 3 s to 6 s (both of those: 8×8×8 k-mesh) on 4 vCPUs (AMD EPYC), summing to 32 s.", "Our DFT code, r²SCAN DFPT permittivity and Born charges with their ground state (6 atoms, 256 k-points, 256-point k-mesh for the field's response in a reduced basis): 35 s on 16 vCPUs (AMD EPYC).", "The learned potential PET-OMAD, relaxation, and quasi-harmonic phonons in supercells (6-atom unit cell): 2.1 min on 4 vCPUs (AMD EPYC).", "Our DFT code, r²SCAN single point with band energies, 9 runs (6 atoms, 256 k-points): from 4 s (bands at 1 k-point) to 8 s (bands at 261 k-points) on 4 vCPUs (AMD EPYC), summing to 62 s.", "The learned potential PET-MAD, relaxation, and quasi-harmonic phonons in supercells (6-atom unit cell): 3.7 min on 4 vCPUs (AMD EPYC)."]}}